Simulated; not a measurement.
{"formula": "YGa2", "space_group": "P6/mmm", "property": "relaxed structure and ground state", "method": {"name": "r²SCAN", "program": "VASP 6.6.1", "in_general": "The crystal is relaxed with density functional theory in VASP, a plane-wave PAW code, using r²SCAN, a meta-GGA functional, with spin. DFT starts from a learned potential's guess (PET-MAD or PET-OMat) where that lies near the starting structure, and from the starting structure too where the guess goes far. A few collinear magnetic orders are tried wherever a moment survives, and the relaxation keeps the starting symmetry unless such an order lowers it. All this is at 0 K, for perfectly ordered crystals, without zero-point energy, spin–orbit coupling, a Hubbard U or long-range dispersion forces. VASP gives the energies, forces and stresses, and our own optimiser moves the atoms and the cell, with the stress corrected for the finite cutoff."}, "values": {"volume_Å3_per_atom": 20.83, "density_g_per_cm3": 6.07, "formation_energy_eV_per_atom": -0.774, "cohesive_energy_eV_per_atom": 4.04, "band_gap_eV": 0.0, "magnetic_order": "none"}, "structure": {"cell": {"a": 4.177, "c": 4.136}, "sites": [["Y", "1a", 0, 0, 0], ["Ga", "2d", "1/3", "2/3", 0.5]], "relaxed_in": "r²SCAN", "starting_structure": "a measured one from the Crystallography Open Database", "before_relaxation": {"space_group": "P6/mmm", "cell": {"a": 4.217, "c": 4.111}, "sites": [["Y", "1a", 0, 0, 0], ["Ga", "2d", "1/3", "2/3", 0.5]]}}, "measured": ["Measured at an unlisted temperature: a = 4.217 Å and c = 4.111 Å (Yatsenko et al., Journal of the Less-Common Metals 64, 185, 1979; COD 1523117). The relaxed volume is 1.3% smaller."], "notes_on_the_results": {"notes": ["Relaxed YGa₂: space group P6/mmm, 3 atoms in the primitive cell, 20.83 Å³ per atom, 6.07 g/cm³", "Neighbours: Y has 12 Ga at 3.18 Å. Ga has 3 Ga at 2.41 Å and 6 Y at 3.18 Å.", "Formation energy: −0.774 eV per atom, from hcp Y (space group P6_3/mmc, ferromagnetic in r²SCAN, unlike the real metal; the moments lower it by about 40 meV per atom) and α-Ga (space group Cmce).", "Cohesive energy: 4.04 eV per atom, from free atoms. The elements' own are Y 4.13, Ga 2.84. These all leave out spin–orbit coupling, which usually lowers a free atom's energy more than a bound one's, and so would probably lower the crystal's cohesive energy by up to about 0.07 eV per atom.", "Magnetism: no moments. No lower state came from starting with parallel spins.", "Band gap (r²SCAN): none, so it is a metal. The density of states at the Fermi level, averaged over about 0.1 eV, is 0.36 per eV per atom."]}, "run_times": {"this_calculation": ["VASP, r²SCAN single point, 3 runs (3 atoms, light settings): from 33 s (8×8×8 k-mesh) to 61 s (8×8×8 k-mesh, spin-polarised) on 4 vCPUs (Intel Xeon), summing to 2.1 min.", "The learned potential PET-OMat, finite-difference Hessian to precondition DFT's relaxation, 2 runs (3 atoms): 10 s each on 4 vCPUs (AMD EPYC).", "VASP, r²SCAN relaxation (3 atoms, 392 k-points, 4 steps): 2.3 min on 4 vCPUs (Intel Xeon).", "VASP, r²SCAN relaxation (3 atoms, 13×13×13 k-mesh, 3 steps): 3.9 min on 16 vCPUs (Intel Xeon).", "VASP, r²SCAN single point with band energies (3 atoms, 10×10×10 k-mesh, bands at 171 k-points): 3.1 min on 4 vCPUs (Intel Xeon).", "Together these used 94 vCPU-minutes."]}}